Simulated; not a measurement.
{"formula": "Ti2IrGa", "space_group": "Cmmm", "property": "electric field gradients and quadrupole couplings", "method": {"name": "r²SCAN", "program": "dft", "known_error": "These runs use the DFT code's usual PAW data, as the ground state did."}, "notes": ["The gradients are for atoms at rest. Vzz is the tensor's principal value of largest size. A coupling is the size of eQVzz/h, for the isotope's tabulated quadrupole moment Q (Stone, IAEA, INDC(NDS)-0833, 2021).", "Spin–orbit coupling is left out, which can move the gradients at and beside Ir. In our tests it moved some heavy elements' by next to nothing, and Bi's in Bi₂Se₃ by over half.", "The gradients are those of the magnetic state, whose order, uneven filling of the orbitals or slight distortion can give a site a gradient or an asymmetry that the structure's symmetry forbids. Where it makes a site's atoms differ, the largest is given. An NQR line leaves out the hyperfine field of that order, which would split it."], "caution": "Some of these results are doubtful; see the notes after them.", "values": {"sites": {"Ti": {"Vzz_1e21_V_per_m2": 3.13, "asymmetry": 0.68, "isotope": "49Ti", "quadrupole_coupling_size_MHz": 18.7, "highest_NQR_line_MHz": 3.81}, "Ir": {"Vzz_1e21_V_per_m2": 8.59, "asymmetry": 0.93, "Vzz_axis": "along a (towards a neighbouring Ga)", "isotope": "191Ir", "quadrupole_coupling_size_MHz": 170, "highest_NQR_line_MHz": 96.2}, "Ga": {"Vzz_1e21_V_per_m2": -6.77, "asymmetry": 0.82, "isotope": "69Ga", "quadrupole_coupling_size_MHz": 28.0, "highest_NQR_line_MHz": 15.5}}}, "structure": {"cell": {"a": 5.55, "b": 7.543, "c": 2.888}, "sites": [["Ti", "4e", 0.25, 0.25, 0], ["Ir", "2c", 0.5, 0, 0.5], ["Ga", "2d", 0, 0, 0.5]], "relaxed_in": "r²SCAN", "starting_structure": "a calculated one from the Open Quantum Materials Database"}, "ground_state": {"method": "r²SCAN", "program": "dft", "energy_above_hull_meV_per_atom": 35, "magnetic_order": "antiferromagnetic"}, "notes_on_the_results": {"notes": ["By Löwdin's projections in the DFT code, Ir's d orbitals hold 7.96 electrons, and dxy + dx²−y² − (dxz + dyz)/2 − dz² is −0.02, with z along the axis of Vzz. These counts move charge from anions to cations, so they compare only between sites with like neighbours, and to about 0.03 electron. A positive imbalance makes Vzz more positive, but uneven p orbitals, which aren't counted, often outweigh it.", "The gradient at Ir is less sure than the known error says.", "At Ti and Ga, a coarser mesh of k-points may change the gradient by up to a quarter, or by 0.04 × 10²¹ V/m² where it is small.", "Where the asymmetry is near 1, Vzz's sign and axis say little.", "The remaining notes are on the crystal's structure and ground state.", "DFT often gives a metal weak moments that the real one lacks, so this one's may not be real."]}, "run_times": {"this_property": ["r²SCAN single point with electric field gradients (8 atoms, 3,234 k-points, spin-polarised): 1.9 min on 16 vCPUs (Intel Xeon).", "r²SCAN single point with electric field gradients on a coarser k-mesh as a check (8 atoms, 1,440 k-points, spin-polarised): 3.8 min on 4 vCPUs (Intel Xeon).", "r²SCAN single point (8 atoms, 1,764 k-points, spin-polarised): 81 s on 16 vCPUs (AMD EPYC).", "Together these used 67 vCPU-minutes."]}}